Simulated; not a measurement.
{"formula": "YBiFe2O6", "space_group": "R3", "property": "piezoelectric response", "method": {"name": "r²SCAN+U (U = 2.5 eV on Fe), from the Berry phases and stresses of strained cells, the Born charges and the vibrations at Γ, at 0 K, with those charges from Berry phases, and with the electronic permittivity in HSE06, in its magnetic order", "program": "dft", "known_error": "In our tests of r²SCAN on three crystals like wurtzite, d₃₃ was 2 to 20% from the measured one, and a soft crystal's coefficients, or those whose electrons' and atoms' parts largely cancel, can be much further off; none of those tests was on a magnet."}, "notes": ["Perturbation theory here doesn't take r²SCAN with spin, so the electronic permittivity, on which k² and g rest in part, is HSE06's. In our tests HSE06's electronic permittivity was 5% below the measured one in MnO, and 7 to 25% below PBEsol+U's in four oxides.", "The coefficients are the independent ones of one domain, in Voigt's notation, with x along a and y in the plane of a and b. e is for a held strain, and d for a free crystal. Both change sign in the inverted crystal.", "The values leave out spin–orbit coupling.", "The remaining notes are on the crystal's structure and ground state.", "In our tests on oxides, the gap in r²SCAN with a U missed measured ones by 0.5 eV on average, and was about as often too wide as too narrow.", "With spin–orbit coupling a gap in r²SCAN+U is usually too narrow, so it needn't be nearer the real one than the gap without.", "r²SCAN+U can choose the wrong magnetic order, or give one to a crystal that really has none."], "caution": "Some of these results are doubtful; see the notes after them.", "values": {"largest_longitudinal_e_C_per_m2": 2.79, "largest_longitudinal_d_pC_per_N": 16.2, "largest_shear_d_pC_per_N": 20.7, "size_of_hydrostatic_d_pC_per_N": 16.7, "largest_longitudinal_g_mV_m_per_N": 62.5, "largest_thickness_coupling_k2_percent": 17.7, "largest_shear_thickness_coupling_k2_percent": 7.5, "largest_clamped_film_e31f_C_per_m2": 0.98, "largest_harvesting_figure_GPa": 2.9, "e_C_per_m2": {"e11": 0.46, "e14": -0.19, "e15": 1.14, "e22": 0.25, "e31": 1.4, "e33": 2.79}, "d_pC_per_N": {"d11": 3.6, "d14": -3.8, "d15": 18.4, "d22": 2.8, "d31": 0.2, "d33": 16.2}, "elastic_constants_GPa": {"C11": 286, "C12": 147, "C13": 80.7, "C33": 170, "C44": 64.6, "C14": 7.9, "C15": -1.0}}, "structure": {"cell": {"a": 5.507, "c": 13.753}, "sites": [["Y", "3a", 0, 0, 0], ["Bi", "3a", 0, 0, 0.5004], ["Fe", "3a", 0, 0, 0.224], ["Fe", "3a", 0, 0, 0.7265], ["O", "9b", 0.076, 0.3515, 0.292], ["O", "9b", 0.0971, 0.7487, 0.7939]], "relaxed_in": "r²SCAN+U (U = 2.5 eV on Fe)", "starting_structure": "a calculated one from the Open Quantum Materials Database"}, "ground_state": {"method": "r²SCAN+U", "program": "dft", "energy_above_hull_meV_per_atom": 41, "magnetic_order": "ferrimagnetic"}, "notes_on_the_results": {"notes": ["The longitudinal e is largest in size along c, at +2.79 C/m². Of that, −0.19 comes from the electrons with the atoms held, and +2.98 from the atoms' shifts, to which the vibration at 190 cm⁻¹ (52% Y, 28% Fe and 17% O, by kinetic energy) gives +1.75.", "A plate's most nearly longitudinal thickness vibration has a coupling k² of up to 17.7%, with the plate's normal along c. Along it, the static permittivity with the cell held is 24.2, and the stiffness against stretching is 170 GPa. A shear thickness vibration's k² is up to 7.5%, with the normal along (x, y, z) = (0.89, 0.43, 0.14). Its motion is along (x, y, z) = (0.08, −0.44, 0.89), with an e of 1.25 C/m² in size and a stiffness at zero field of 62.0 GPa. The static permittivity along that normal is 34.8.", "In a film that its substrate holds in the plane, the transverse coefficient e₃₁,f, which is the charge on its faces for a stretch in the plane, is up to 0.98 C/m² in size, with the film's normal along (x, y, z) = (0.69, 0.73, 0.00). With that normal, e₃₁,f is +0.98 C/m² for a stretch along (x, y, z) = (0.70, −0.67, 0.25), against +0.12 for one across that. Of the +0.98, +0.15 comes from the electrons with the atoms held, and +0.83 from the atoms' shifts, to which the vibration at 275 cm⁻¹ (60% O and 35% Fe, by kinetic energy) gives +1.14. The harvesting figure e₃₁,f²/ε is up to 2.9 GPa, with the normal along (x, y, z) = (0.69, 0.73, 0.00), where the film's relative permittivity is 37.4.", "In size, the largest longitudinal d is 16.2 pC/N, along c. The largest voltage coefficient g of a plate with electrodes on its faces, which is d over the free crystal's permittivity, both along its normal, is 62.5 mV m/N, along c. The largest shear coefficient of any cut is 20.7 pC/N in size, with the field along (x, y, z) = (0.93, 0.36, 0.10), and the shear in a plane that contains the field. The hydrostatic coefficient, which is the polarisation that an equal pressure on all sides gives, is 16.7 pC/N in size. For a field along the polar axis, in whichever sense gives the larger result, the least of the three principal strain coefficients is 0.2 pC/N. That is no further from zero than its error of 0.8 pC/N, so its sign isn't settled.", "For comparison, the crystal was relaxed again and calculated wholly in PBEsol, with a U of 3.5 eV on Fe. Its volume there is 1.0% smaller. Its gap on the k-mesh is then 1.89 eV. That gives a largest longitudinal e of 2.67 C/m² and d of 17.3 pC/N. That relaxation, and any run in PBEsol with phonons or Berry phases, count in this record's times, but not in its values.", "The remaining notes are on the crystal's structure and ground state.", "Its opposed Fe moments are equal, as in an antiferromagnet, and it counts as ferrimagnetic only because no symmetry relates their sites."]}, "run_times": {"this_property": ["r²SCAN+U finite-difference Γ-point phonons with their ground state (10 atoms, 5×5×5 k-mesh, spin-polarised): 2.8 min on 16 vCPUs (Intel Xeon).", "r²SCAN+U single point with Berry-phase polarisation, 6 runs (10 atoms, spin-polarised): from 10 s (6×6×6 k-mesh) to 1.7 min (5×5×5 k-mesh) on 4 vCPUs, summing to 6.2 min.", "r²SCAN+U single point with Berry-phase polarisation, 20 runs (10 atoms, 6×6×6 k-mesh, spin-polarised): 15 to 42 s each on 16 vCPUs, summing to 7.3 min.", "HSE06 single point (10 atoms, 50 k-points, spin-polarised): 17 s on 16 vCPUs (Intel Xeon).", "HSE06 DFPT permittivity and Born charges with their ground state (10 atoms, 50 k-points, further k-points of its own for the field's response, spin-polarised): 3.8 min on 16 vCPUs (Intel Xeon).", "PBEsol+U single point, 2 runs (10 atoms, spin-polarised): 7 s (4×4×4 k-mesh) and 19 s (7×7×7 k-mesh) on 4 vCPUs (Intel Xeon).", "PBEsol+U relaxation (10 atoms, 4×4×4 k-mesh, spin-polarised, 7 steps): 19 s on 4 vCPUs (Intel Xeon).", "PBEsol+U single point with band energies (10 atoms, 7×7×7 k-mesh, bands at 91 k-points, spin-polarised): 33 s on 16 vCPUs (Intel Xeon).", "PBEsol+U single point with band energies (10 atoms, 7×7×7 k-mesh, bands at 60 k-points, spin-polarised): 26 s on 4 vCPUs (Intel Xeon).", "PBEsol+U DFPT Γ-point phonons, permittivity and Born charges with their ground state (10 atoms, 5×5×5 k-mesh, further k-points of its own for the field's response, spin-polarised): 47 s on 16 vCPUs (Intel Xeon).", "PBEsol+U single point with Berry-phase polarisation, 5 runs (10 atoms, 6×6×6 k-mesh, spin-polarised): 50 to 53 s each on 4 vCPUs (Intel Xeon), summing to 4.3 min.", "Together these used 4.9 vCPU-hours."]}}